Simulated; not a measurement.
{"series": "β-Hydride elimination from X in TiX4, in the gas", "what_changes": "the ligand X", "about": "These values are gathered from the members' own records, and the series may have further members that aren't given here. A pair of members is compared in the methods that have both. The methods disagree on it if two put it in opposite orders, each by more than any stated margin, and it's otherwise too close to tell if one is within that margin. Signs are counted likewise. A percentage is null where the mean size is within the margin. Agreement between methods doesn't show that they're right.", "quantities": [{"quantity": "the reaction's enthalpy at 298 K, in kJ/mol", "methods_and_checks": ["Single points, in Gaussian bases, on PBE0-D3(BJ) structures, with shared vibrational and spin–orbit terms. CCSD(T) is in a triple-zeta basis, with MP2's correction to quadruple zeta. A member may never have been made. The check that follows covers only the members that are marked as within it. On 16 measured enthalpies of reductive elimination (of H2, CH4, SiH4 or a halogen, mostly from groups 13 and 14), ωB97M-V is off by a mean of 11 kJ/mol (3.7%), and passes the marks that were set beforehand."], "members": [{"member": "TiEt4 (X = Et)", "ωB97M-V": 130.2, "PBE0-D3(BJ)": 147.3, "r²SCAN-D4": 141.7, "ωB97M(2)": 135.0, "CCSD(T)": 132.0}, {"member": "Ti(nPr)4 (X = nPr, propyl)", "ωB97M-V": 118.4, "PBE0-D3(BJ)": 132.9, "r²SCAN-D4": 125.7, "ωB97M(2)": 123.4, "CCSD(T)": 122.2}, {"member": "Ti(iPr)4 (X = iPr, isopropyl)", "ωB97M-V": 113.3, "PBE0-D3(BJ)": 128.5, "r²SCAN-D4": 121.9, "ωB97M(2)": 118.7, "CCSD(T)": 117.8}, {"member": "Ti(iBu)4 (X = iBu, isobutyl)", "ωB97M-V": 120.0, "PBE0-D3(BJ)": 125.4, "r²SCAN-D4": 120.7, "ωB97M(2)": 118.6}, {"member": "Ti(tBu)4 (X = tBu, tert-butyl)", "ωB97M-V": 92.5, "PBE0-D3(BJ)": 102.7, "r²SCAN-D4": 95.8, "ωB97M(2)": 98.7}, {"member": "Ti(vinyl)4 (X = vinyl, vinyl)", "ωB97M-V": 162.9, "PBE0-D3(BJ)": 178.8, "r²SCAN-D4": 174.7, "ωB97M(2)": 147.4, "CCSD(T)": 153.1}, {"member": "Ti(NHMe)4 (X = NHMe, methylamido)", "ωB97M-V": 195.9, "PBE0-D3(BJ)": 213.5, "r²SCAN-D4": 211.3, "ωB97M(2)": 202.3, "CCSD(T)": 201.4}, {"member": "Ti(NMe2)4 (X = NMe2, dimethylamido)", "ωB97M-V": 184.2, "PBE0-D3(BJ)": 201.2, "r²SCAN-D4": 197.5, "ωB97M(2)": 191.0, "CCSD(T)": 191.4}, {"member": "Ti(NEtMe)4 (X = NEtMe, ethylmethylamido)", "ωB97M-V": 164.7, "PBE0-D3(BJ)": 178.4, "r²SCAN-D4": 173.7, "ωB97M(2)": 171.3}, {"member": "Ti(NEt2)4 (X = NEt2, diethylamido)", "ωB97M-V": 156.6, "PBE0-D3(BJ)": 167.7, "r²SCAN-D4": 162.6, "ωB97M(2)": 160.6}, {"member": "Ti(NiPr2)4 (X = NiPr2, diisopropylamido)", "ωB97M-V": 112.2, "PBE0-D3(BJ)": 114.2, "r²SCAN-D4": 111.0, "ωB97M(2)": 118.6}, {"member": "Ti(OMe)4 (X = OMe, methoxo)", "ωB97M-V": 225.1, "PBE0-D3(BJ)": 241.2, "r²SCAN-D4": 247.1, "ωB97M(2)": 230.1, "CCSD(T)": 229.0}, {"member": "Ti(OEt)4 (X = OEt, ethoxo)", "ωB97M-V": 202.4, "PBE0-D3(BJ)": 215.9, "r²SCAN-D4": 218.5, "ωB97M(2)": 208.8, "CCSD(T)": 212.1}, {"member": "Ti(OiPr)4 (X = OiPr, isopropoxo)", "ωB97M-V": 193.9, "PBE0-D3(BJ)": 204.1, "r²SCAN-D4": 206.2, "ωB97M(2)": 201.1}], "agreement": {"margin": 4.0, "all methods": {"on_each_member's_sign": {"agree": 14, "disagree": 0}, "on_each_pair's_order": {"agree": 81, "disagree": 1, "too_close_to_tell": 9}}, "PBE0-D3(BJ) against ωB97M-V": {"on_each_member's_sign": {"agree": 14, "disagree": 0}, "on_each_pair's_order": {"agree": 84, "disagree": 0, "too_close_to_tell": 7}, "mean_difference": 12.8, "mean_absolute_difference_as_percent_of_the_mean_size": 8.3, "mean_absolute_difference_in_changes_between_members_as_percent_of_their_mean_size": 10.5}, "r²SCAN-D4 against ωB97M-V": {"on_each_member's_sign": {"agree": 14, "disagree": 0}, "on_each_pair's_order": {"agree": 85, "disagree": 0, "too_close_to_tell": 6}, "mean_difference": 9.72, "mean_absolute_difference_as_percent_of_the_mean_size": 6.4, "mean_absolute_difference_in_changes_between_members_as_percent_of_their_mean_size": 15.1}, "ωB97M(2) against ωB97M-V": {"on_each_member's_sign": {"agree": 14, "disagree": 0}, "on_each_pair's_order": {"agree": 84, "disagree": 1, "too_close_to_tell": 6}, "mean_difference": 3.81, "mean_absolute_difference_as_percent_of_the_mean_size": 4.0, "mean_absolute_difference_in_changes_between_members_as_percent_of_their_mean_size": 9.8}, "CCSD(T) against ωB97M-V": {"on_each_member's_sign": {"agree": 8, "disagree": 0}, "on_each_pair's_order": {"agree": 28, "disagree": 0}, "mean_difference": 3.33, "mean_absolute_difference_as_percent_of_the_mean_size": 3.5, "mean_absolute_difference_in_changes_between_members_as_percent_of_their_mean_size": 11.9}}}, {"quantity": "the saddle point's enthalpy over the separate reactants at 298 K, in kJ/mol", "methods_and_checks": ["Single points, in Gaussian bases, on PBE0-D3(BJ) structures, with shared vibrational and spin–orbit terms. CCSD(T) is in a triple-zeta basis, with MP2's correction to quadruple zeta. A member may never have been made. The check that follows covers only the members that are marked as within it. A check on 9 measured activation energies (of β-hydride elimination from alkyls of B, Al and Ga, and of the decay of SiH4, Si2H6 and GeH4) missed its marks, as only 5 gave a saddle in PBE0. With ωB97M-V added for such saddles, 9 of the same cases give one, and ωB97M-V is off by a mean of 10 kJ/mol (6.3%), and most on Si2H6, whose saddle lies under its products. Its changes between like molecules are 83% off, and too few are clear for a verdict."], "members": [{"member": "Ti(nPr)4 (X = nPr, propyl)", "note": "PBE0-D3(BJ) gave no saddle here that could be followed down to both sides, so for this barrier the structures and vibrations of the saddle and the reactants are ωB97M-V's. In enthalpy the saddle lies below the separate products, so parting those takes more than this barrier.", "ωB97M-V": 109.7, "PBE0-D3(BJ)": 116.0, "r²SCAN-D4": 112.3, "ωB97M(2)": 109.1, "CCSD(T)": 106.9}, {"member": "Ti(iPr)4 (X = iPr, isopropyl)", "ωB97M-V": 114.1, "PBE0-D3(BJ)": 122.5, "r²SCAN-D4": 119.3, "ωB97M(2)": 114.4, "CCSD(T)": 112.6}, {"member": "Ti(iBu)4 (X = iBu, isobutyl)", "note": "PBE0-D3(BJ) gave no saddle here that could be followed down to both sides, so for this barrier the structures and vibrations of the saddle and the reactants are ωB97M-V's. In enthalpy the saddle lies below the separate products, so parting those takes more than this barrier.", "ωB97M-V": 108.9, "PBE0-D3(BJ)": 113.5, "r²SCAN-D4": 110.1, "ωB97M(2)": 105.9}, {"member": "Ti(tBu)4 (X = tBu, tert-butyl)", "ωB97M-V": 165.4, "PBE0-D3(BJ)": 167.2, "r²SCAN-D4": 163.6, "ωB97M(2)": 163.4}, {"member": "Ti(NHMe)4 (X = NHMe, methylamido)", "note": "PBE0-D3(BJ) gave no saddle here that could be followed down to both sides, so for this barrier the structures and vibrations of the saddle and the reactants are ωB97M-V's. In enthalpy the saddle lies below the separate products, so parting those takes more than this barrier.", "ωB97M-V": 182.6, "PBE0-D3(BJ)": 189.0, "r²SCAN-D4": 179.7, "ωB97M(2)": 182.2, "CCSD(T)": 180.4}, {"member": "Ti(NMe2)4 (X = NMe2, dimethylamido)", "ωB97M-V": 196.7, "PBE0-D3(BJ)": 205.6, "r²SCAN-D4": 198.1, "ωB97M(2)": 197.1, "CCSD(T)": 194.8}, {"member": "Ti(NEtMe)4 (X = NEtMe, ethylmethylamido)", "ωB97M-V": 177.8, "PBE0-D3(BJ)": 187.4, "r²SCAN-D4": 178.7, "ωB97M(2)": 177.4}, {"member": "Ti(NEt2)4 (X = NEt2, diethylamido)", "ωB97M-V": 178.3, "PBE0-D3(BJ)": 190.9, "r²SCAN-D4": 181.2, "ωB97M(2)": 180.3}, {"member": "Ti(NiPr2)4 (X = NiPr2, diisopropylamido)", "ωB97M-V": 194.6, "PBE0-D3(BJ)": 192.2, "r²SCAN-D4": 186.3, "ωB97M(2)": 193.6}, {"member": "Ti(OMe)4 (X = OMe, methoxo)", "note": "In enthalpy the saddle lies below the separate products, so parting those takes more than this barrier.", "ωB97M-V": 223.0, "PBE0-D3(BJ)": 231.3, "r²SCAN-D4": 228.2, "ωB97M(2)": 226.2, "CCSD(T)": 225.6}, {"member": "Ti(OEt)4 (X = OEt, ethoxo)", "note": "In enthalpy the saddle lies below the separate products, so parting those takes more than this barrier.", "ωB97M-V": 199.3, "PBE0-D3(BJ)": 210.2, "r²SCAN-D4": 203.6, "ωB97M(2)": 203.6, "CCSD(T)": 205.7}, {"member": "Ti(OiPr)4 (X = OiPr, isopropoxo)", "note": "In enthalpy the saddle lies below the separate products, so parting those takes more than this barrier.", "ωB97M-V": 184.9, "PBE0-D3(BJ)": 196.0, "r²SCAN-D4": 187.9, "ωB97M(2)": 190.2}], "agreement": {"margin": 4.0, "all methods": {"on_each_member's_sign": {"agree": 12, "disagree": 0}, "on_each_pair's_order": {"agree": 56, "disagree": 0, "too_close_to_tell": 10}}, "PBE0-D3(BJ) against ωB97M-V": {"on_each_member's_sign": {"agree": 12, "disagree": 0}, "on_each_pair's_order": {"agree": 56, "disagree": 0, "too_close_to_tell": 10}, "mean_difference": 7.21, "mean_absolute_difference_as_percent_of_the_mean_size": 4.5, "mean_absolute_difference_in_changes_between_members_as_percent_of_their_mean_size": 11.3}, "r²SCAN-D4 against ωB97M-V": {"on_each_member's_sign": {"agree": 12, "disagree": 0}, "on_each_pair's_order": {"agree": 58, "disagree": 0, "too_close_to_tell": 8}, "mean_difference": 1.14, "mean_absolute_difference_as_percent_of_the_mean_size": 2.0, "mean_absolute_difference_in_changes_between_members_as_percent_of_their_mean_size": 10.0}, "ωB97M(2) against ωB97M-V": {"on_each_member's_sign": {"agree": 12, "disagree": 0}, "on_each_pair's_order": {"agree": 59, "disagree": 0, "too_close_to_tell": 7}, "mean_difference": 0.675, "mean_absolute_difference_as_percent_of_the_mean_size": 1.1, "mean_absolute_difference_in_changes_between_members_as_percent_of_their_mean_size": 6.9}, "CCSD(T) against ωB97M-V": {"on_each_member's_sign": {"agree": 6, "disagree": 0}, "on_each_pair's_order": {"agree": 14, "disagree": 0, "too_close_to_tell": 1}, "mean_difference": 0.1, "mean_absolute_difference_as_percent_of_the_mean_size": 1.7, "mean_absolute_difference_in_changes_between_members_as_percent_of_their_mean_size": 7.3}}}]}